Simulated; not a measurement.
{"property": "core-level binding energies and their shifts (XPS)", "surface": "amorphous Si₃N₄ with 4.3 NH₂ and 4.3 NH per nm²", "species": "Mo(NMe2)4 (tetrakis(dimethylamido)molybdenum), adsorbed whole. 1 of its N is bonded to 1 Si of the surface; its Mo is bonded to 1 N of the surface. Within the slab 2 Si–N bonds opened and 1 Si–N bond formed.", "structure_from": "r²SCAN+rVV10 in our DFT code relaxed it, after a search with a learned potential. It's the lowest structure found in which the adsorbate stays whole, and its reactions, which may lead lower, weren't searched for. In that functional it lies at -1.30 eV from the clean slab and the free adsorbate.", "series": ["Core levels after adsorption of compounds of Mo on amorphous Si₃N₄ with 4.3 NH₂ and 4.3 NH per nm², changing the ligands", "Core levels after adsorption of the compounds M(NMe2)4 on amorphous Si₃N₄ with 4.3 NH₂ and 4.3 NH per nm², changing the central atom M"], "slab": "The slab was cut from a glass that learned NEP potentials quenched from the melt, and that r²SCAN+rVV10 relaxed to zero stress. Its lower part is held, and the cut bonds there are capped with H. The learned PET-MAD-S 1.6 annealed both the glass and the slab's top, and r²SCAN+rVV10 then chose among several forms. Here its cell has 31 Si, 50 N, 52 H, Mo and 8 C in all, on 1.16 nm², which makes 0.86 of the added species per nm². This is one patch of 1.2 nm² of one glass, whose sites differ from each other and from other patches'. Its top has tetrahedra that share an edge, which may be unusually reactive. The clean face is metastable, as a rearranged form of a slab of 105 atoms lies about 2.9 eV lower in r²SCAN+rVV10.", "definition": "A binding energy is the energy that takes one electron out of that atom's core shell, with the other electrons relaxed and the nuclei held, as in the main line of an X-ray photoelectron spectrum (XPS). It counts from the clean face's vacuum level, with the substrate's own lines held where they are on the clean face, as spectra are aligned in practice. A measured spectrum counts from the sample's Fermi level, and so lies several eV lower, so it's the distances between the lines here, the substrate's included, that compare with one. A shift is this line less the other, so that a positive one is a higher binding energy. Its initial-state part is the change in the depth of the shell's Kohn–Sham level without a hole, and its final-state part is the rest, which is negative where the hole is better screened. Satellites, multiplets and vibrations are left out.", "method": "Plane-wave PAW DFT in VASP 6.6.1, in r²SCAN, HSE06 and PBEsol, all on that one structure, with a cutoff of 450 eV, real-space projectors, Gaussian smearing of 0.05 eV, the Γ point, and the Coulomb kernel cut off across the vacuum. The PAW files are Si_GW, N_GW, H, Mo_sv and C. Each energy is the difference of two self-consistent total energies, with and without the hole (ΔSCF). The hole is spherical and has no spin, and the rest of the core is frozen. The runs have no spin. The electron leaves the slab. Our own classical correction turns the thin slab, with a hole in every cell, into a thick solid with one hole. It treats the hole as a charge in a layered dielectric (after Komsa and Pasquarello, Phys. Rev. Lett. 110, 095505, 2013), whose permittivity is the slab's own answer to a field in r²SCAN. With a hole the bands' fillings are held, with few or no empty bands, so VASP's warnings of too few bands and of their order are expected. The energy is minimised until a step gains under 3 meV, or for at most 16 steps (twice, if those still gain over 30), in PBEsol from the ground state's orbitals, and then in each other functional from the last one's. That aims at the state which grows out of the ground state, though where the hole pulls an empty level down, electrons can drift into it. Charges are Bader's, from critic2, and count the hole's own. They're only a rough guide to a shift, since a hole makes its atom's basin swell, and the border between two atoms of one element moves easily. So a species' gain of Bader electrons overstates what the hole draws from the slab, most of all where its atom is bonded to the surface. A bond here is a distance within about 0.4 Å of the sum of two covalent radii.", "scale": "", "known_errors": "Our lab check was on OH, water and small molecules on oxides, half of them on TiO₂. r²SCAN missed 14 measured shifts between two lines of one element in one sample by 0.30 eV on average, or 11% of their mean size (HSE06 by 0.31 eV and PBEsol by 0.29 eV), and by 1.1 at most, and had the right sign in 14 of the 14 of 0.2 eV or more. It missed 4 distances between lines of unlike elements by 0.34 eV on average, or 0.16% (HSE06 by 0.26 eV and PBEsol by 0.53 eV), and by 0.5 at most. That met our own marks. It had no case like this one, with such a species on this sort of substrate, so these values' errors may be larger. A transition metal's own line in a compound is less sure: r²SCAN missed 6 measured shifts of Ti, Cr, Fe and Co between gases by 0.45 eV on average, or 18% (HSE06 by 0.30 eV). The scale of Mo is set in a metallic crystal, and carries over to other materials less well. On such scales r²SCAN's binding energies of gases were off from measurements by -0.1 to +0.1 eV for Sn, -1.2 to -0.3 eV for Ti, -1.1 to -0.3 eV for Cr, +0.3 to +0.4 eV for Fe and +0.2 to +0.9 eV for Co (at most 0.3%), and no other element was tested. A distance between such a line and another element's has that error too, and shifts between like compounds should be surer. On the molecules by which we chose the PAW files, r²SCAN's shifts differed on average from those of all-electron PySCF, whose whole core relaxes, by 0.17 eV for Mo (3%; 4 molecules; 0.04 eV in the final-state part alone), 0.04 eV for N (1%; 8 molecules; 0.02 eV in the final-state part alone), 0.05 eV for C (1%; 10 molecules; 0.03 eV in the final-state part alone) and 0.18 eV for Si (7%; 6 molecules; 0.11 eV in the final-state part alone). In tests on a few insulators and semiconductors, a line moved by 0.03 eV on average and 0.16 at most with the holes twice as far apart, at the same coverage (21 holes, in PBEsol); by 0.03 eV on average and 0.10 at most with a thicker slab (9 holes, in PBEsol); by 0.01 eV on average and 0.08 at most with a finer k-mesh (15 holes, in PBEsol); by 0.03 eV on average and 0.13 at most with a cutoff of 600 eV and exact projectors (9 holes, in r²SCAN). Between our thin slabs of one compound, the distance of the substrate's own lines from each other varies by up to about 0.4 eV (0.7 in SrTiO₃). No shift of a surface species from a free molecule was checked against measurements, and such a one also has the error of the face's vacuum level. The lines are for this coverage, and include the field of the species in the other cells. In three PBEsol tests outside metals, a quarter of the coverage moved a line by 0.14 to 0.37 eV, or 14 to 27% of the species' change to the vacuum level. A line also depends on its structure: bonds 0.02 Å shorter moved one molecule's Hf 4f by 0.22 eV.", "doubts_on_the_structure": ["It counts as whole, but has 1 Mo–N bond stretched by over 18%, and so has gone part of the way to a reaction."], "not_calculated": "The lines of 1 further sort of atom in or beside the species.", "substrate": {"about": "Its own lines are of a hole on one atom near the clean slab's middle, which is only 5 Å under its outermost atoms, moved by their initial-state shifts to the mean of that element's atoms there.", "binding_energy_eV": {"Si 2p3/2": {"r²SCAN": 105.23, "HSE06": 105.27, "PBEsol": 105.11}, "N 1s": {"r²SCAN": 401.02, "HSE06": 401.07, "PBEsol": 401.17}}, "standard_deviation_of_those_atoms'_levels_in_r²SCAN_eV": {"Si": 0.29, "N": 0.36}, "electronic_permittivity_in_the_slab's_middle_in_r²SCAN": 4.1, "change_of_the_vacuum_level_from_the_clean_face's_in_r²SCAN_eV": -0.58}, "lines": [{"line": "Mo 3d5/2", "atom": "Mo1", "which_is": "Mo in Mo(NMe2)4, bonded to 4 N, and to N of the surface", "atoms_like_it_with_itself": 1, "bond_lengths_ang": {"N": [1.92, 1.95, 1.95, 2.3], "surface N": [2.33]}, "height_over_the_clean_face's_outermost_heavy_atom_ang": 1.5, "binding_energy_eV": {"r²SCAN": 233.55, "HSE06": 234.09, "PBEsol": 233.26}, "shifts": [{"from": "free Mo(NMe2)4's Mo bonded to 4 N", "eV": {"r²SCAN": 0.06, "HSE06": 0.07, "PBEsol": -0.01}, "initial-state_part_in_r²SCAN_eV": 1.1, "final-state_part_in_r²SCAN_eV": -1.04}], "in_r²SCAN": {"bader_charge_without_and_with_the_hole_e": [1.81, 1.6], "species'_gain_of_bader_electrons_with_the_hole": 0.21, "correction_for_the_hole's_images_already_included_eV": 2.91}}, {"line": "N 1s", "atom": "N2", "which_is": "N in Mo(NMe2)4, bonded to 2 C and Mo, and to Si of the surface", "atoms_like_it_with_itself": 1, "bond_lengths_ang": {"C": [1.48, 1.48], "Mo": [2.3], "surface Si": [1.82]}, "height_over_the_clean_face's_outermost_heavy_atom_ang": 0.3, "binding_energy_eV": {"r²SCAN": 403.52, "HSE06": 403.64, "PBEsol": 403.62}, "shifts": [{"from": "the substrate's own line", "eV": {"r²SCAN": 2.5, "HSE06": 2.56, "PBEsol": 2.45}, "initial-state_part_in_r²SCAN_eV": 2.46, "final-state_part_in_r²SCAN_eV": 0.04}, {"from": "free Mo(NMe2)4's N bonded to 2 C and Mo", "eV": {"r²SCAN": 0.46, "HSE06": 0.5, "PBEsol": 0.36}, "initial-state_part_in_r²SCAN_eV": 1.19, "final-state_part_in_r²SCAN_eV": -0.73}], "in_r²SCAN": {"bader_charge_without_and_with_the_hole_e": [-1.5, -1.33], "species'_gain_of_bader_electrons_with_the_hole": 0.16, "correction_for_the_hole's_images_already_included_eV": 2.75}}, {"line": "C 1s", "atom": "C3", "which_is": "C in Mo(NMe2)4, bonded to 3 H and N", "atoms_like_it_with_itself": 8, "bond_lengths_ang": {"H": [1.09, 1.09, 1.09], "N": [1.48]}, "height_over_the_clean_face's_outermost_heavy_atom_ang": 0.8, "binding_energy_eV": {"r²SCAN": 289.96, "HSE06": 290.02, "PBEsol": 289.85}, "shifts": [{"from": "free Mo(NMe2)4's C bonded to 3 H and N", "eV": {"r²SCAN": -0.61, "HSE06": -0.61, "PBEsol": -0.7}, "initial-state_part_in_r²SCAN_eV": 0.38, "final-state_part_in_r²SCAN_eV": -0.99}], "in_r²SCAN": {"bader_charge_without_and_with_the_hole_e": [0.33, -0.81], "species'_gain_of_bader_electrons_with_the_hole": 0.12, "range_of_the_like_atoms'_initial-state_shifts_from_this_one_eV": [-0.24, 0.5], "correction_for_the_hole's_images_already_included_eV": 2.78}}, {"line": "N 1s", "atom": "N4", "which_is": "N in Mo(NMe2)4, bonded to 2 C and Mo", "atoms_like_it_with_itself": 1, "bond_lengths_ang": {"C": [1.45, 1.45], "Mo": [1.95]}, "height_over_the_clean_face's_outermost_heavy_atom_ang": 1.8, "binding_energy_eV": {"r²SCAN": 402.6, "HSE06": 402.62, "PBEsol": 402.76}, "shifts": [{"from": "the substrate's own line", "eV": {"r²SCAN": 1.58, "HSE06": 1.54, "PBEsol": 1.59}, "initial-state_part_in_r²SCAN_eV": 1.72, "final-state_part_in_r²SCAN_eV": -0.14}, {"from": "free Mo(NMe2)4's N bonded to 2 C and Mo", "eV": {"r²SCAN": -0.47, "HSE06": -0.53, "PBEsol": -0.51}, "initial-state_part_in_r²SCAN_eV": 0.45, "final-state_part_in_r²SCAN_eV": -0.92}], "in_r²SCAN": {"bader_charge_without_and_with_the_hole_e": [-1.21, -1.17], "species'_gain_of_bader_electrons_with_the_hole": 0.13, "correction_for_the_hole's_images_already_included_eV": 2.9}}, {"line": "N 1s", "atom": "N5", "which_is": "N in Mo(NMe2)4, bonded to 2 C and Mo", "atoms_like_it_with_itself": 2, "bond_lengths_ang": {"C": [1.45, 1.45], "Mo": [1.95]}, "height_over_the_clean_face's_outermost_heavy_atom_ang": 3.1, "binding_energy_eV": {"r²SCAN": 402.99, "HSE06": 403.0, "PBEsol": 403.14}, "shifts": [{"from": "the substrate's own line", "eV": {"r²SCAN": 1.97, "HSE06": 1.92, "PBEsol": 1.98}, "initial-state_part_in_r²SCAN_eV": 2.13, "final-state_part_in_r²SCAN_eV": -0.16}, {"from": "free Mo(NMe2)4's N bonded to 2 C and Mo", "eV": {"r²SCAN": -0.08, "HSE06": -0.15, "PBEsol": -0.12}, "initial-state_part_in_r²SCAN_eV": 0.87, "final-state_part_in_r²SCAN_eV": -0.95}], "in_r²SCAN": {"bader_charge_without_and_with_the_hole_e": [-1.16, -1.16], "species'_gain_of_bader_electrons_with_the_hole": 0.17, "correction_for_the_hole's_images_already_included_eV": 2.99}}, {"line": "Si 2p3/2", "atom": "Si6", "which_is": "surface Si bonded to 3 N, and to N of the species", "atoms_like_it_with_itself": 1, "bond_lengths_ang": {"N": [1.71, 1.73, 1.75], "species N": [1.82]}, "height_over_the_clean_face's_outermost_heavy_atom_ang": -1.3, "binding_energy_eV": {"r²SCAN": 106.0, "HSE06": 106.11, "PBEsol": 105.81}, "shifts": [{"from": "the substrate's own line", "eV": {"r²SCAN": 0.77, "HSE06": 0.84, "PBEsol": 0.7}, "initial-state_part_in_r²SCAN_eV": 0.74, "final-state_part_in_r²SCAN_eV": 0.03}], "in_r²SCAN": {"bader_charge_without_and_with_the_hole_e": [3.06, 2.95], "correction_for_the_hole's_images_already_included_eV": 2.63}}, {"line": "N 1s", "atom": "N7", "which_is": "surface N bonded to 2 H and Si, and to Mo of the species", "atoms_like_it_with_itself": 1, "bond_lengths_ang": {"H": [1.02, 1.03], "Si": [1.75], "species Mo": [2.33]}, "hydrogen_bonds": ["donated to N, 1.83 Å from the H", "donated to N, 2.31 Å from the H"], "height_over_the_clean_face's_outermost_heavy_atom_ang": -0.7, "binding_energy_eV": {"r²SCAN": 402.62, "HSE06": 402.72, "PBEsol": 402.61}, "shifts": [{"from": "the substrate's own line", "eV": {"r²SCAN": 1.6, "HSE06": 1.65, "PBEsol": 1.44}, "initial-state_part_in_r²SCAN_eV": 1.28, "final-state_part_in_r²SCAN_eV": 0.32}], "in_r²SCAN": {"bader_charge_without_and_with_the_hole_e": [-1.69, -1.55], "correction_for_the_hole's_images_already_included_eV": 2.67}}, {"line": "Si 2p3/2", "atom": "Si8", "which_is": "surface Si bonded to 4 N", "atoms_like_it_with_itself": 1, "bond_lengths_ang": {"N": [1.73, 1.74, 1.74, 1.77]}, "height_over_the_clean_face's_outermost_heavy_atom_ang": -3.6, "binding_energy_eV": {"r²SCAN": 105.37, "HSE06": 105.44, "PBEsol": 105.21}, "shifts": [{"from": "the substrate's own line", "eV": {"r²SCAN": 0.13, "HSE06": 0.17, "PBEsol": 0.1}, "initial-state_part_in_r²SCAN_eV": 0.21, "final-state_part_in_r²SCAN_eV": -0.08}], "in_r²SCAN": {"bader_charge_without_and_with_the_hole_e": [3.06, 2.97], "correction_for_the_hole's_images_already_included_eV": 2.46}}, {"line": "N 1s", "atom": "N9", "which_is": "surface N bonded to 3 Si", "atoms_like_it_with_itself": 1, "bond_lengths_ang": {"Si": [1.73, 1.77, 1.81]}, "height_over_the_clean_face's_outermost_heavy_atom_ang": -3.7, "binding_energy_eV": {"r²SCAN": 401.24, "HSE06": 401.31, "PBEsol": 401.35}, "shifts": [{"from": "the substrate's own line", "eV": {"r²SCAN": 0.22, "HSE06": 0.24, "PBEsol": 0.18}, "initial-state_part_in_r²SCAN_eV": 0.48, "final-state_part_in_r²SCAN_eV": -0.26}], "in_r²SCAN": {"bader_charge_without_and_with_the_hole_e": [-2.29, -1.72], "correction_for_the_hole's_images_already_included_eV": 2.45}}], "agreement_of_the_functionals": {"shifts_whose_sign_they_agree_on": 10, "shifts_whose_sign_they_disagree_on": 0, "other_shifts_within_0.1_eV_of_zero_in_one_or_more": 2, "their_mean_span": "0.09 eV, or 11% of the shifts' mean size"}, "clean_face's_top_atoms'_binding_energies_in_r²SCAN_eV": ["N bonded to 2 H and Si, 1.0 Å deep: 402.50", "Si bonded to 4 N, 2.6 Å deep: 105.38", "N bonded to H and 2 Si, 2.2 Å deep: 401.38", "N bonded to 3 Si, 3.2 Å deep: 400.43", "N bonded to 3 Si, 3.0 Å deep: 401.13"], "structure": {"about": "In Å, with z along the outward normal. The atoms with lines are numbered, and the rest of the species and the slab's nearest atoms follow.", "cell_ang": [[10.728, 0.0, 0.0], [0.593, 10.854, 0.0], [0.0, 0.0, 24.0]], "atoms": ["Mo1 0.00 0.00 0.00", "N2 -0.78 -1.81 -1.19", "C3 -2.16 -2.05 -0.74", "N4 1.36 1.37 0.23", "N5 0.11 -1.11 1.60", "Si6 -0.49 -1.08 -2.83", "N7 -0.20 0.55 -2.26", "Si8 1.32 -1.77 -5.11", "N9 1.67 -0.03 -5.19", "C 1.24 2.71 -0.31", "C 2.62 1.19 0.91", "H 2.07 2.96 -0.99", "H 1.25 3.45 0.50", "H 0.32 2.82 -0.87", "H 2.70 0.21 1.37", "H 2.74 1.95 1.70", "H 3.47 1.31 0.22", "C -2.56 1.56 -0.54", "N -1.54 1.07 0.38", "C -1.64 1.78 1.65", "H -2.68 0.92 -1.42", "H -2.34 2.58 -0.90", "H -3.53 1.61 -0.04", "H -2.62 1.62 2.12", "H -0.86 1.44 2.33", "H -1.53 2.86 1.49", "C 1.31 -1.89 1.87", "C -0.94 -1.45 2.55", "H 1.09 -2.95 2.00", "H 2.02 -1.79 1.05", "H 1.80 -1.54 2.79", "H -1.21 -2.52 2.49", "H -1.83 -0.86 2.36", "H -0.60 -1.26 3.58", "C 0.03 -3.00 -0.86", "H -2.18 -2.09 0.35", "H -2.55 -2.98 -1.14", "H -2.81 -1.25 -1.07", "H -0.19 -3.30 0.16", "H 1.09 -2.81 -0.97", "H -0.22 -3.84 -1.52", "H -0.94 1.21 -2.52", "H 0.70 0.94 -2.55", "N 0.87 -1.92 -3.44", "Si 1.15 0.81 -6.61", "N 0.02 -2.36 -6.08", "N -1.86 -1.05 -3.89", "N 2.58 -2.59 -5.98", "Si 3.14 0.48 -4.26", "H -1.11 -5.48 -2.40", "H 0.15 -6.05 -1.53", "H 1.21 -2.86 -3.10", "H 3.20 1.46 -2.17", "H -0.84 -3.55 -3.65", "H -4.89 -0.32 -0.87", "N -0.27 -6.04 -2.45", "H 5.44 2.11 -1.67", "H 1.88 2.84 -3.49", "N -4.19 -2.32 -3.01", "H 2.35 0.07 -2.12", "H -0.82 1.47 -4.67", "N 2.70 1.09 -7.39", "N -1.82 -3.82 -3.65", "N 2.53 0.90 -2.68", "Si 0.30 -1.72 -7.67"]}, "run_times": ["the ground state of a slab in VASP, in PBEsol and then r²SCAN and then HSE06, with its answer to a field (142 atoms): 820 s on 16 vCPUs (AMD EPYC).", "a core hole of a slab in VASP, in PBEsol and then r²SCAN and then HSE06, 9 runs (142 atoms): 419 to 733 s each on 16 vCPUs (AMD EPYC, Intel Xeon)."]}